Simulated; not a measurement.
{"material": "Si₀.₆₈₇₅Ge₀.₃₁₂₅/Si₀.₄₀₆₂₅Ge₀.₅₉₃₇₅ on Si(001)", "family": "junctions of silicon, germanium and tin", "design": {"substrate": "Si", "face": "001", "first": "Si0.6875Ge0.3125", "second": "Si0.40625Ge0.59375"}, "junction": "Si₀.₆₈₇₅Ge₀.₃₁₂₅/Si₀.₄₀₆₂₅Ge₀.₅₉₃₇₅ on Si(001)", "substrate": "Si", "face": "001", "method": "VASP. Each layer is strained to the substrate's lattice and relaxed in r²SCAN+rVV10. Its band edges are HSE06's, plus the shift that spin–orbit coupling gives the valence edge in r²SCAN. A superlattice of the two, relaxed in r²SCAN, lines them up. An alloy's conduction edge is the centre of its lowest unfolded valley. Its valence edge comes from the centre of its cell's three top levels, split again by the standard three-band formula, with its parents' calculated splitting under this strain and the cell's own strength of spin–orbit coupling.", "check_against_measurements": {"summary": "Against 19 measured junctions on (001), the barrier for holes missed by 0.10 eV on average, which passed narrowly. Most were measured by only one laboratory each, 17 have pure silicon as one side, and only three differ in tin, by up to 10%. The four barriers for electrons all join silicon to alloys with at most 35% germanium, so those in germanium-rich or tin alloys are unchecked, as are junctions of germanium with its tin alloys, the (110) face and the gaps.", "properties": {"barrier for holes": {"bar": "met", "least_change_taken_as_resolved": "0.2 eV"}, "barrier for electrons": {"bar": "missed, with only four measured junctions against the six needed, though those were 0.05 eV off on average", "least_change_taken_as_resolved": "0.2 eV"}}}, "limits": "The atoms are at rest and the interfaces abrupt. Each layer is taken as coherent and uniform, whether or not it could be grown so. This method's gaps are mostly too small, by up to about 0.3 eV in cubic III–V compounds, 0.5 in cubic II–VI ones and 0.9 in ZnO, so it can close a narrow gap that is really open. Against the centre of the top levels in cells of 256 atoms, in r²SCAN without spin–orbit coupling, an alloy's valence edge was mostly within 0.04 eV, but up to 0.12 too low in alloys of very unlike anions, whose highest, partly localised level lay up to 0.18 above it. The small cell also mixes the valleys, so the conduction edge can lie 0.3 eV above the cell's lowest level, and is then uncertain by about 0.1.", "definition": "A barrier is the step in energy that a carrier meets in passing from the first layer into the second, as the mean of the superlattice's two interfaces. For electrons it is the second layer's conduction edge less the first's, and for holes the first layer's valence edge less the second's.", "barriers_eV": {"HSE06": {"electrons": 0.11, "holes": -0.27}, "HSE06 with spin–orbit coupling": {"electrons": 0.11, "holes": -0.293}}, "alignment_as_calculated": "of type II, with electrons in the first layer and holes in the second, whose edges lie 0.60 eV apart, though its smaller barrier is near enough to zero for the method's error to change the type", "first_layer": {"material": "Si0.6875Ge0.3125", "cell": "one special quasirandom structure of 32 atoms", "unstrained_a_by_Vegards_law_A": 5.5, "mean_strain_in_plane_percent": -1.24, "strain_along_growth_axis_percent": 0.69, "mean_tensile_stress_in_plane_GPa": -2.0, "mean_bond_lengths_A": {"Ge–Ge": 2.417, "Si–Ge": 2.381, "Si–Si": 2.345}, "band_gap_eV": {"HSE06": 0.94, "HSE06 with spin–orbit coupling": 0.896}, "HSE06_valleys_above_conduction_edge_eV": {"Δ": [0.0, 0.0, 0.15], "X": [0.12, 0.11, 0.25], "L": [0.8, 0.81, 0.81, 0.8], "Γ": [2.15]}, "splitting_of_top_two_valence_bands_from_its_parents_under_this_strain_eV": 0.064, "small_cells_own_highest_level_above_the_valence_edge_eV": -0.001, "structure_before_relaxing": {"cell_A": [[7.682, 0.0, 0.0], [0.0, 7.682, 0.0], [0.0, 0.0, 11.129]], "symbols": ["Si", "Si", "Ge", "Si", "Ge", "Si", "Si", "Si", "Si", "Si", "Si", "Si", "Si", "Ge", "Si", "Si", "Ge", "Si", "Ge", "Si", "Si", "Si", "Si", "Si", "Si", "Ge", "Ge", "Ge", "Ge", "Ge", "Si", "Si"], "positions_A": [[0.0, 0.0, 0.696], [1.92, 0.0, 2.087], [1.92, 1.92, 3.478], [0.0, 1.92, 4.869], [0.0, 0.0, 6.26], [1.92, 0.0, 7.651], [1.92, 1.92, 9.043], [0.0, 1.92, 10.434], [0.0, 3.841, 0.696], [1.92, 3.841, 2.087], [1.92, 5.762, 3.478], [0.0, 5.762, 4.869], [0.0, 3.841, 6.26], [1.92, 3.841, 7.651], [1.92, 5.762, 9.043], [0.0, 5.762, 10.434], [3.841, 0.0, 0.696], [5.762, 0.0, 2.087], [5.762, 1.92, 3.478], [3.841, 1.92, 4.869], [3.841, 0.0, 6.26], [5.762, 0.0, 7.651], [5.762, 1.92, 9.043], [3.841, 1.92, 10.434], [3.841, 3.841, 0.696], [5.762, 3.841, 2.087], [5.762, 5.762, 3.478], [3.841, 5.762, 4.869], [3.841, 3.841, 6.26], [5.762, 3.841, 7.651], [5.762, 5.762, 9.043], [3.841, 5.762, 10.434]]}, "structure_after_relaxing": {"cell_A": [[7.682, 0.0, 0.0], [0.0, 7.682, 0.0], [0.0, 0.0, 11.075]], "symbols": ["Si", "Si", "Ge", "Si", "Ge", "Si", "Si", "Si", "Si", "Si", "Si", "Si", "Si", "Ge", "Si", "Si", "Ge", "Si", "Ge", "Si", "Si", "Si", "Si", "Si", "Si", "Ge", "Ge", "Ge", "Ge", "Ge", "Si", "Si"], "positions_A": [[0.004, 0.001, 0.683], [1.889, -0.02, 2.068], [1.917, 1.92, 3.451], [0.005, 1.936, 4.865], [0.007, -0.003, 6.252], [1.94, 0.004, 7.65], [1.914, 1.896, 9.023], [0.007, 1.907, 10.388], [0.027, 3.84, 0.651], [1.919, 3.86, 2.045], [1.892, 5.761, 3.428], [0.029, 5.745, 4.845], [0.005, 3.844, 6.205], [1.888, 3.838, 7.645], [1.917, 5.787, 9.018], [0.003, 5.776, 10.384], [3.837, -0.004, 0.689], [5.793, 0.004, 2.048], [5.765, 1.894, 3.474], [3.836, 1.886, 4.861], [3.834, 0.021, 6.273], [5.742, 0.0, 7.646], [5.768, 1.901, 9.028], [3.833, 1.936, 10.369], [3.811, 3.844, 0.655], [5.76, 3.836, 2.023], [5.791, 5.785, 3.45], [3.811, 5.799, 4.839], [3.839, 3.821, 6.224], [5.796, 3.842, 7.639], [5.765, 5.783, 9.023], [3.837, 5.745, 10.363]]}}, "second_layer": {"material": "Si0.40625Ge0.59375", "cell": "one special quasirandom structure of 32 atoms", "unstrained_a_by_Vegards_law_A": 5.561, "mean_strain_in_plane_percent": -2.32, "strain_along_growth_axis_percent": 1.48, "mean_tensile_stress_in_plane_GPa": -3.8, "mean_bond_lengths_A": {"Ge–Ge": 2.416, "Si–Ge": 2.373, "Si–Si": 2.342}, "band_gap_eV": {"HSE06": 0.78, "HSE06 with spin–orbit coupling": 0.713}, "HSE06_valleys_above_conduction_edge_eV": {"Δ": [0.0, 0.0, 0.33], "X": [0.15, 0.14, 0.42], "L": [0.51, 0.53, 0.53, 0.53], "Γ": [1.61]}, "splitting_of_top_two_valence_bands_from_its_parents_under_this_strain_eV": 0.105, "small_cells_own_highest_level_above_the_valence_edge_eV": 0.003, "structure_before_relaxing": {"cell_A": [[7.682, 0.0, 0.0], [0.0, 7.682, 0.0], [0.0, 0.0, 11.37]], "symbols": ["Si", "Si", "Ge", "Ge", "Ge", "Si", "Si", "Ge", "Ge", "Ge", "Ge", "Ge", "Ge", "Si", "Ge", "Ge", "Si", "Ge", "Si", "Ge", "Ge", "Si", "Ge", "Si", "Si", "Ge", "Ge", "Si", "Ge", "Ge", "Si", "Si"], "positions_A": [[0.0, 0.0, 0.711], [1.92, 0.0, 2.132], [1.92, 1.92, 3.553], [0.0, 1.92, 4.974], [0.0, 0.0, 6.396], [1.92, 0.0, 7.817], [1.92, 1.92, 9.238], [0.0, 1.92, 10.659], [0.0, 3.841, 0.711], [1.92, 3.841, 2.132], [1.92, 5.762, 3.553], [0.0, 5.762, 4.974], [0.0, 3.841, 6.396], [1.92, 3.841, 7.817], [1.92, 5.762, 9.238], [0.0, 5.762, 10.659], [3.841, 0.0, 0.711], [5.762, 0.0, 2.132], [5.762, 1.92, 3.553], [3.841, 1.92, 4.974], [3.841, 0.0, 6.396], [5.762, 0.0, 7.817], [5.762, 1.92, 9.238], [3.841, 1.92, 10.659], [3.841, 3.841, 0.711], [5.762, 3.841, 2.132], [5.762, 5.762, 3.553], [3.841, 5.762, 4.974], [3.841, 3.841, 6.396], [5.762, 3.841, 7.817], [5.762, 5.762, 9.238], [3.841, 5.762, 10.659]]}, "structure_after_relaxing": {"cell_A": [[7.682, 0.0, 0.0], [0.0, 7.682, 0.0], [0.0, 0.0, 11.286]], "symbols": ["Si", "Si", "Ge", "Ge", "Ge", "Si", "Si", "Ge", "Ge", "Ge", "Ge", "Ge", "Ge", "Si", "Ge", "Ge", "Si", "Ge", "Si", "Ge", "Ge", "Si", "Ge", "Si", "Si", "Ge", "Ge", "Si", "Ge", "Ge", "Si", "Si"], "positions_A": [[0.024, -0.001, 0.719], [1.932, -0.008, 2.062], [1.927, 1.886, 3.486], [-0.023, 1.912, 4.922], [-0.003, 0.004, 6.411], [1.936, 0.024, 7.786], [1.956, 1.916, 9.161], [0.034, 1.887, 10.569], [-0.005, 3.842, 0.695], [1.959, 3.85, 2.084], [1.955, 5.797, 3.511], [0.012, 5.769, 4.946], [0.027, 3.835, 6.382], [1.934, 3.816, 7.79], [1.951, 5.764, 9.164], [-0.022, 5.796, 10.573], [3.818, 0.003, 0.673], [5.752, 0.025, 2.083], [5.753, 1.914, 3.515], [3.862, 1.908, 4.926], [3.843, -0.022, 6.376], [5.745, -0.026, 7.791], [5.728, 1.888, 9.188], [3.81, 1.914, 10.591], [3.845, 3.839, 0.648], [5.722, 3.815, 2.107], [5.728, 5.766, 3.539], [3.829, 5.774, 4.95], [3.814, 3.862, 6.346], [5.75, 3.87, 7.797], [5.732, 5.794, 9.192], [3.86, 5.77, 10.595]]}}, "superlattice_before_relaxing": {"cell_A": [[7.682, 0.0, 0.0], [0.0, 7.682, 0.0], [0.0, 0.0, 33.542]], "symbols": ["Si", "Si", "Ge", "Si", "Ge", "Si", "Si", "Si", "Si", "Si", "Si", "Si", "Si", "Ge", "Si", "Si", "Ge", "Si", "Ge", "Si", "Si", "Si", "Si", "Si", "Si", "Ge", "Ge", "Ge", "Ge", "Ge", "Si", "Si", "Si", "Si", "Ge", "Si", "Si", "Si", "Si", "Si", "Ge", "Si", "Ge", "Si", "Si", "Ge", "Ge", "Ge", "Si", "Si", "Ge", "Ge", "Ge", "Si", "Si", "Ge", "Ge", "Ge", "Ge", "Ge", "Ge", "Si", "Ge", "Ge", "Si", "Ge", "Si", "Ge", "Ge", "Si", "Ge", "Si", "Si", "Ge", "Ge", "Si", "Ge", "Ge", "Si", "Si", "Si", "Si", "Ge", "Ge", "Ge", "Ge", "Ge", "Ge", "Si", "Ge", "Si", "Ge", "Si", "Ge", "Ge", "Si"], "positions_A": [[0.004, 0.001, 0.683], [1.889, 7.662, 2.068], [1.917, 1.92, 3.451], [0.005, 1.936, 4.865], [0.007, 7.679, 6.252], [1.94, 0.004, 7.65], [1.914, 1.896, 9.023], [0.007, 1.907, 10.388], [0.027, 3.84, 0.651], [1.919, 3.86, 2.045], [1.892, 5.761, 3.428], [0.029, 5.745, 4.845], [0.005, 3.844, 6.205], [1.888, 3.838, 7.645], [1.917, 5.787, 9.018], [0.003, 5.776, 10.384], [3.837, 7.678, 0.689], [5.793, 0.004, 2.048], [5.765, 1.894, 3.474], [3.836, 1.886, 4.861], [3.834, 0.021, 6.273], [5.742, 0.0, 7.646], [5.768, 1.901, 9.028], [3.833, 1.936, 10.369], [3.811, 3.844, 0.655], [5.76, 3.836, 2.023], [5.791, 5.785, 3.45], [3.811, 5.799, 4.839], [3.839, 3.821, 6.224], [5.796, 3.842, 7.639], [5.765, 5.783, 9.023], [3.837, 5.745, 10.363], [0.004, 0.001, 11.758], [1.889, 7.662, 13.143], [1.917, 1.92, 14.526], [0.005, 1.936, 15.94], [0.027, 3.84, 11.727], [1.919, 3.86, 13.121], [1.892, 5.761, 14.504], [0.029, 5.745, 15.92], [3.837, 7.678, 11.764], [5.793, 0.004, 13.123], [5.765, 1.894, 14.549], [3.836, 1.886, 15.936], [3.811, 3.844, 11.731], [5.76, 3.836, 13.099], [5.791, 5.785, 14.525], [3.811, 5.799, 15.914], [0.024, 7.681, 17.332], [1.932, 7.674, 18.675], [1.927, 1.886, 20.099], [7.659, 1.912, 21.535], [7.679, 0.004, 23.024], [1.936, 0.024, 24.399], [1.956, 1.916, 25.774], [0.034, 1.887, 27.182], [7.677, 3.842, 17.308], [1.959, 3.85, 18.697], [1.955, 5.797, 20.124], [0.012, 5.769, 21.559], [0.027, 3.835, 22.995], [1.934, 3.816, 24.403], [1.951, 5.764, 25.777], [7.66, 5.796, 27.186], [3.818, 0.003, 17.286], [5.752, 0.025, 18.696], [5.753, 1.914, 20.128], [3.862, 1.908, 21.539], [3.843, 7.66, 22.989], [5.745, 7.656, 24.404], [5.728, 1.888, 25.801], [3.81, 1.914, 27.204], [3.845, 3.839, 17.261], [5.722, 3.815, 18.72], [5.728, 5.766, 20.152], [3.829, 5.774, 21.563], [3.814, 3.862, 22.959], [5.75, 3.87, 24.41], [5.732, 5.794, 25.805], [3.86, 5.77, 27.208], [0.024, 7.681, 28.618], [1.932, 7.674, 29.961], [1.927, 1.886, 31.386], [7.659, 1.912, 32.821], [7.677, 3.842, 28.594], [1.959, 3.85, 29.983], [1.955, 5.797, 31.41], [0.012, 5.769, 32.845], [3.818, 0.003, 28.573], [5.752, 0.025, 29.982], [5.753, 1.914, 31.414], [3.862, 1.908, 32.826], [3.845, 3.839, 28.547], [5.722, 3.815, 30.006], [5.728, 5.766, 31.438], [3.829, 5.774, 32.849]]}, "superlattice_after_relaxing": {"cell_A": [[7.682, 0.0, 0.0], [0.0, 7.682, 0.0], [0.0, 0.0, 33.542]], "symbols": ["Si", "Si", "Ge", "Si", "Ge", "Si", "Si", "Si", "Si", "Si", "Si", "Si", "Si", "Ge", "Si", "Si", "Ge", "Si", "Ge", "Si", "Si", "Si", "Si", "Si", "Si", "Ge", "Ge", "Ge", "Ge", "Ge", "Si", "Si", "Si", "Si", "Ge", "Si", "Si", "Si", "Si", "Si", "Ge", "Si", "Ge", "Si", "Si", "Ge", "Ge", "Ge", "Si", "Si", "Ge", "Ge", "Ge", "Si", "Si", "Ge", "Ge", "Ge", "Ge", "Ge", "Ge", "Si", "Ge", "Ge", "Si", "Ge", "Si", "Ge", "Ge", "Si", "Ge", "Si", "Si", "Ge", "Ge", "Si", "Ge", "Ge", "Si", "Si", "Si", "Si", "Ge", "Ge", "Ge", "Ge", "Ge", "Ge", "Si", "Ge", "Si", "Ge", "Si", "Ge", "Ge", "Si"], "positions_A": [[0.001, 0.008, 0.692], [1.884, 7.665, 2.076], [1.92, 1.919, 3.464], [0.004, 1.938, 4.872], [0.006, 7.681, 6.26], [1.939, 0.005, 7.657], [1.913, 1.897, 9.028], [0.007, 1.905, 10.392], [0.031, 3.834, 0.68], [1.922, 3.859, 2.061], [1.887, 5.764, 3.437], [0.03, 5.746, 4.857], [0.005, 3.844, 6.212], [1.886, 3.839, 7.652], [1.916, 5.788, 9.023], [0.002, 5.78, 10.386], [3.839, 7.656, 0.714], [5.797, 0.003, 2.061], [5.761, 1.896, 3.482], [3.836, 1.885, 4.874], [3.834, 0.021, 6.283], [5.741, 0.002, 7.653], [5.768, 1.901, 9.033], [3.833, 1.94, 10.369], [3.806, 3.864, 0.664], [5.756, 3.839, 2.031], [5.795, 5.786, 3.464], [3.809, 5.803, 4.846], [3.837, 3.823, 6.232], [5.797, 3.843, 7.646], [5.765, 5.784, 9.027], [3.837, 5.743, 10.363], [0.005, 0.001, 11.766], [1.899, 7.662, 13.141], [1.919, 1.924, 14.517], [0.009, 1.895, 15.931], [0.026, 3.842, 11.72], [1.913, 3.862, 13.114], [1.897, 5.759, 14.499], [0.029, 5.786, 15.905], [3.836, 7.679, 11.754], [5.782, 0.005, 13.118], [5.764, 1.891, 14.548], [3.832, 1.914, 15.936], [3.813, 3.845, 11.734], [5.766, 3.835, 13.099], [5.787, 5.79, 14.52], [3.812, 5.767, 15.922], [0.029, 7.675, 17.293], [1.919, 7.683, 18.674], [1.916, 1.883, 20.11], [7.654, 1.91, 21.544], [7.679, 0.002, 23.029], [1.94, 0.024, 24.395], [1.959, 1.914, 25.769], [0.036, 1.883, 27.174], [7.682, 3.847, 17.281], [1.947, 3.838, 18.702], [1.95, 5.798, 20.114], [0.016, 5.769, 21.562], [0.028, 3.835, 22.998], [1.937, 3.814, 24.4], [1.954, 5.764, 25.773], [7.659, 5.799, 27.179], [3.814, 0.024, 17.312], [5.765, 0.015, 18.687], [5.766, 1.912, 20.115], [3.869, 1.906, 21.526], [3.844, 7.66, 22.981], [5.742, 7.653, 24.401], [5.726, 1.886, 25.796], [3.81, 1.912, 27.2], [3.841, 3.816, 17.289], [5.735, 3.823, 18.717], [5.734, 5.767, 20.155], [3.827, 5.775, 21.554], [3.815, 3.861, 22.95], [5.748, 3.871, 24.407], [5.729, 5.795, 25.801], [3.862, 5.77, 27.204], [0.023, 7.681, 28.615], [1.934, 7.669, 29.954], [1.929, 1.889, 31.363], [7.673, 1.918, 32.813], [7.676, 3.841, 28.58], [1.958, 3.854, 29.967], [1.953, 5.793, 31.404], [0.006, 5.765, 32.842], [3.819, 0.002, 28.568], [5.749, 0.029, 29.982], [5.752, 1.918, 31.418], [3.848, 1.93, 32.823], [3.847, 3.838, 28.538], [5.723, 3.809, 29.996], [5.729, 5.761, 31.424], [3.833, 5.753, 32.84]]}, "run_times": ["r²SCAN+rVV10 relaxation of a strained layer in VASP, 2 runs (32 atoms): 845 to 1,162 s each on 16 vCPUs (AMD EPYC).", "r²SCAN and HSE06 levels of a strained layer in VASP, 2 runs (32 atoms): 1,173 to 2,318 s each on 16 vCPUs (AMD EPYC).", "r²SCAN levels of a strained layer, without and with spin–orbit coupling, in VASP, 2 runs (32 atoms): 397 to 654 s each on 16 vCPUs (Intel Xeon).", "r²SCAN relaxation of the superlattice in VASP (96 atoms): 519 s on 60 vCPUs (Intel Xeon)."]}